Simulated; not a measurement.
{"formula": "Cu2CdGeS4", "space_group": "Pmn2_1", "property": "the gap and the moments in a hybrid functional", "method": {"name": "a hybrid functional, starting from the crystal as relaxed in r²SCAN", "program": "dft", "settings": {"hybrid": "PBE0"}, "run_in": "PBE0", "as_run": ["The DFT code calculated the crystal as relaxed in r²SCAN, with no atom moved, in PBE0, which has 25% exact exchange at every range, with the rest of exchange and correlation from PBE."], "in_general": "Bands and any moments are made self-consistent in the hybrid from the ground state's magnetic order, with atoms held and without spin–orbit coupling. The less a crystal screens, the more exact exchange it needs. In our tests against 125 nonmagnetic solids' measured gaps, HSE06 was mostly nearer where PBE0 gave under 5 eV, which averaged 0.5 too wide. PBE0 was nearer above. Beyond 6.5 eV both fell short. The DFT code gives the levels and the moments, and our own scripts find the band edges among them."}, "notes": ["The DFT code calculated the crystal as relaxed in r²SCAN, with no atom moved, in PBE0, which has 25% exact exchange at every range, with the rest of exchange and correlation from PBE."], "structure": {"cell": {"a": 7.698, "b": 6.536, "c": 6.293}, "sites": [["Cu", "4b", 0.2494, 0.172, 0], ["Cd", "2a", 0, 0.3423, 0.498], ["Ge", "2a", 0, 0.6776, 0.9958], ["S", "2a", 0, 0.3451, 0.9027], ["S", "2a", 0, 0.7047, 0.3523], ["S", "4b", 0.2304, 0.8449, 0.863]], "relaxed_in": "r²SCAN", "starting_structure": "a measured one from the Crystallography Open Database"}, "values": {"band_gap_by_PBE0_in_eV": 2.34}, "notes_on_the_results": {"notes": ["Band gap (PBE0): 2.34 eV, direct, at Γ. r²SCAN's own gap is 0.81 eV, and direct."]}, "run_times": {"this_calculation": ["PBE0 single point (16 atoms, 54 k-points): 54 s on 16 vCPUs (Intel Xeon).", "PBE0 single point with band energies (16 atoms, 54 k-points, bands at 3 k-points): 46 s on 16 vCPUs (AMD EPYC).", "Together these used 27 vCPU-minutes."]}}